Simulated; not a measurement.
{"formula": "Na3NpF8", "space_group": "I4/mmm", "property": "magnetic ground state among collinear orders", "method": {"name": "r²SCAN", "program": "dft", "known_error": "On compounds of Ce, Yb and the actinides in our tests, it told rightly whether a magnet has a net moment or is an antiferromagnet in 29 of 41, and gave moments to 30 of 43 that have no magnetic order."}, "notes": ["The moments are spins alone, and a site's is that within a sphere whose radius is about 0.4 of its atom's shortest bond.", "A partly filled 5f shell has several states in r²SCAN, and a calculation can end in one that is up to 0.1 eV per atom above the lowest, with another gap and another ranking of the magnetic orders.", "The moments on neptunium are the spins alone, without the orbital moment, which opposes the spin and is usually as large or larger. The real moments on neptunium, and their order, may be quite different, or they may vanish.", "r²SCAN puts the filled 5f levels of neptunium too high and the empty ones too low, so the real gap may be much wider than r²SCAN's, as it was by 1.5 to 2 eV in our tests of three dioxides."], "caution": "Some of these results are doubtful; see the notes after them.", "structure": {"cell": {"a": 5.391, "c": 10.757}, "sites": [["Na", "2a", 0, 0, 0], ["Na", "4d", 0, 0.5, 0.25], ["Np", "2b", 0, 0, 0.5], ["F", "16m", 0.2334, 0.2334, 0.3826]], "relaxed_in": "r²SCAN", "starting_structure": "a calculated one, made by putting other elements into a structure from the Materials Project or the Crystallography Open Database and relaxing it with the learned potential PET-OMat"}, "values": {"magnetic_order": "ferromagnetic", "kind_of_order_is_decided_in_this_method": false, "net_moment_μB_per_formula_unit": 2.0, "magnetisation_T": 0.15, "site_moments_μB": {"Np": 1.79}, "list_of_orders": [{"order": "spins opposed in all of the Np–Np pairs at 5.39 Å and half at 6.59 Å", "energy_meV_per_magnetic_atom": -0.2}, {"order": "parallel spins", "energy_meV_per_magnetic_atom": 0}, {"order": "spins opposed in half of the Np–Np pairs at 5.39 Å and half at 6.59 Å", "energy_meV_per_magnetic_atom": 0.1}, {"order": "spins opposed in none of the Np–Np pairs at 5.39 Å and all at 6.59 Å", "energy_meV_per_magnetic_atom": 0.1}]}, "ground_state": {"method": "r²SCAN", "program": "dft", "energy_above_hull_meV_per_atom": null}, "notes_on_the_results": {"notes": ["By their coarse meshes of k-points, the list's energies can be several meV off.", "The lowest orders that were compared lie within 1 meV per magnetic atom of each other, so in this method the crystal would order only below about 10 K, if at all, unless other pairs of spins couple more strongly.", "The magnetic order is undecided, since the lowest states are too close to rank with confidence. One of them has opposed spins and no net moment, and the values are for another.", "This is the lowest state found from five collinear starts. The list's distances and energies, per Np, are from rougher runs with fewer k-points, on the structure relaxed from parallel spins. With the full k-points, and relaxed only where that promised a gain, the best other state lies within 0.1 meV per Np of it. The gap depends on the order: in r²SCAN and on the same k-points, another state, with opposed spins and no net moment, has a gap that is 0.08 eV wider. The list leaves out the state without moments, which lies at +1610.", "The f electrons can settle in several states here, and a plain start needn't reach the lowest. So after a first relaxation and search of the magnetic orders, the DFT code searched for it, on coarse settings and with no symmetry imposed. The r²SCAN structure and order were then found again, starting from that search's orbitals, which may have less symmetry than the structure that is given. A lower state may still exist, as in a larger cell. The starts and orders that this record tells of are the second search's. Each search of the orbitals was also tried with a negligible U, of 10⁻⁶ eV, which can change where it ends. The crystal isn't compared with competing phases, since their orbitals weren't searched in that way. The ground state wasn't run with spin–orbit coupling, since such a run can't be started from chosen orbitals here."]}}